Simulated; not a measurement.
{"formula": "YIn4Cl7", "space_group": "C2/m", "property": "orbital make-up of the electronic states", "method": {"name": "r²SCAN+rVV10, with Löwdin's projections of the states", "program": "our DFT code", "known_error": "In our tests on 61 crystals, our DFT code and VASP agreed within 0.05 eV on a centre and 1 point on a share nine times in ten, but another choice of orbitals often changes a share by 10 to 60% of itself, and typically moves a centre by 0.1 eV, or by 0.3 for an early metal's d and 0.7 for a metal's p."}, "notes": ["Our DFT code projects the states on free atoms' orbitals, made orthogonal by Löwdin's method, and our own script averages over energy, so counts and shares are approximate.", "A shell's centre is the mean energy of the middle 80% of its filled states, over all its element's atoms, and its marks are the means around their 10% and 90% points. Its count includes its share of the bonds, so a formally empty shell has one too.", "Energies are from the valence-band top, and states are counted down to −17 eV. A shell may have gaps between its marks, so its centre is a mean and needn't be a level. Weight in a distant band can pull a mark far out, and the centre too.", "The shares of the highest filled and the lowest empty state are means over any states that are degenerate with them. Those within 0.3 eV can differ, since a flatter band nearby can outweigh that state.", "The rest of the states lies in shells that aren't named, such as most elements' outer s, or in no orbital, as between the atoms. Most metals' empty p shells aren't projected on, so their neighbours' counts and shares take in part of that weight.", "The d shell of Y is wide enough to take in part of the neighbours' states, so its weight in the filled states can be too high.", "These states are calculated without spin–orbit coupling, which would split In 5p.", "The remaining notes are on the crystal's structure and ground state.", "The gap of a halide in r²SCAN+rVV10 is typically 25 to 35% too narrow, by our tests."], "structure": {"cell": {"a": 19.563, "b": 5.248, "c": 7.168, "beta": 106.15}, "sites": [["Y", "2a", 0, 0, 0], ["In", "4i", 0.2972, 0, 0.7782], ["In", "4i", 0.4171, 0, 0.3692], ["Cl", "2b", 0, 0.5, 0], ["Cl", "4i", 0.0807, 0, 0.3574], ["Cl", "4i", 0.1178, 0, 0.8879], ["Cl", "4i", 0.2756, 0, 0.3586]], "relaxed_in": "r²SCAN+rVV10", "starting_structure": "a calculated one from the Alexandria database"}, "values": {"filled_shells": {"Y 4d": {"electrons_per_atom": 1.6, "centre_eV": null, "lower_mark_eV": null, "upper_mark_eV": -2.9}, "In 5s": {"electrons_per_atom": 1.8, "centre_eV": -2.66, "lower_mark_eV": -5.3, "upper_mark_eV": -0.3}, "In 5p": {"electrons_per_atom": 0.8, "centre_eV": null, "lower_mark_eV": null, "upper_mark_eV": -1.5}, "Cl 3p": {"electrons_per_atom": 5.4, "centre_eV": -3.33, "lower_mark_eV": -4.8, "upper_mark_eV": -2.0}}, "shares_within_0.3_eV_of_the_valence_band_top_percent": {"In 5s": 62, "Cl 3p": 33, "In 5p": 2, "Y 4d": 1, "the rest": 2}, "shares_within_0.3_eV_of_the_conduction_band_bottom_percent": {"In 5p": 74, "Y 4d": 8, "Cl 3p": 5, "In 5s": 4, "the rest": 9}, "shares_of_the_highest_filled_state_percent": {"In 5s": 60, "Cl 3p": 35, "Y 4d": 2, "In 5p": 1, "the rest": 1}, "shares_of_the_lowest_empty_state_percent": {"In 5p": 81, "Cl 3p": 5, "Y 4d": 3, "In 5s": 2, "the rest": 10}}, "ground_state": {"method": "r²SCAN+rVV10", "program": "our DFT code", "energy_above_hull_meV_per_atom": 50, "magnetic_order": "none"}, "notes_on_the_results": {"notes": ["Part of Y 4d lies far down, among the s bands, which pull its lower mark down to −15.5 eV, and can pull its centre too, which comes out at −5.52 eV, so neither is given as a value.", "Part of In 5p lies far down, among the s bands, which pull its lower mark down to −15.5 eV, and can pull its centre too, which comes out at −5.08 eV, so neither is given as a value."]}, "run_times": {"this_property": ["Our DFT code, r²SCAN+rVV10 single point with density of states (12 atoms, 100 k-points, 968-point k-mesh for the density of states): 84 s on 16 vCPUs (Intel Xeon)."]}}